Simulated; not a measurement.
{"formula": "BaCu2F8", "space_group": "C2", "property": "effective masses", "method": {"name": "r²SCAN without spin–orbit coupling or phonons, as the bare bands' conductivity masses, averaged over each edge's carriers at 300 K", "program": "The DFT code and BoltzTraP2 26.3.1"}, "notes": ["A carrier's mass is the harmonic mean over directions.", "The distance to the next band is the least at one k-point, among the states within 0.1 eV of the edge.", "Values are capped at 50 mₑ. A heavier mass is only rough, and the interpolation's noise can make it far too light.", "Coordinates of k are in the reciprocal axes of the conventional cell.", "The remaining notes are on the crystal's structure and ground state.", "In our tests on oxides and fluorides of Cu or Ag that is beyond divalent, the gap in r²SCAN was typically 45 to 65% narrower than HSE06's, which may itself be too wide."], "caution": "Some of these results are doubtful; see the notes after them.", "values": {"electron_mass_mₑ": 8.8, "electron_masses_by_direction_mₑ": {"at 3° from a": 3.7, "at 3° from the normal to the ab plane": 17, "along b": "over 50"}, "electron_density_of_states_mass_mₑ": 17, "effective_density_of_conduction_states_at_300_K_per_cm3": 1.7e+21, "conduction_bottom_at": "near k = (0.51, 0, 0.13)", "distance_to_the_next_conduction_band_eV": 0.01, "hole_mass_mₑ": 11, "hole_masses_by_direction_mₑ": {"along a": 3.8, "along b": "over 50", "normal to the ab plane": "over 50"}, "hole_density_of_states_mass_mₑ": 25, "effective_density_of_valence_states_at_300_K_per_cm3": 3.2e+21, "valence_top_at": "zone-boundary point k = (0.5, 0.5, 0)", "distance_to_the_next_valence_band_eV": 0.18}, "structure": {"cell": {"a": 7.747, "b": 7.661, "c": 6.87, "beta": 123.14}, "sites": [["Ba", "2a", 0, 0, 0], ["Cu", "2b", 0, 0.2176, 0.5], ["Cu", "2b", 0, 0.7172, 0.5], ["F", "4c", -0.0641, 0.7206, 0.2113], ["F", "4c", 0.1285, 0.3803, 0.7123], ["F", "4c", 0.1275, 0.0548, 0.7117], ["F", "4c", 0.235, 0.2106, 0.3934]], "relaxed_in": "r²SCAN", "starting_structure": "a calculated one from the Open Quantum Materials Database"}, "ground_state": {"method": "r²SCAN", "program": "dft", "energy_above_hull_meV_per_atom": 77, "magnetic_order": "none"}, "notes_on_the_results": {"notes": ["The conduction band comes within 0.02 eV of its bottom at the zone-boundary point k = (0.5, 0.5, 0) too.", "Electrons, whose edge lies at a point near k = (0.51, 0, 0.13): 3.71 mₑ at 3° from a, 17.2 at 3° from the normal to the ab plane and 68 along b, with a harmonic mean of 8.76. Their band comes within 0.02 eV of that edge at the zone-boundary point k = (0.5, 0.5, 0), where the gap counts as direct. Their density-of-states mass, with all bands and valleys, is 16.6 mₑ. At the edge's own wavevector, the next band lies 0.13 eV higher. Among the states within 0.1 eV of the edge, that vertical distance falls to about 0.01 eV.", "Holes, whose edge lies at the zone-boundary point k = (0.5, 0.5, 0): 3.79 mₑ along a, 79 along b and 190 normal to the ab plane, with a harmonic mean of 10.6. Their density-of-states mass, with all bands and valleys, is 25.2 mₑ. At the edge's own wavevector, the next band lies 0.32 eV lower. Among the states within 0.1 eV of the edge, that vertical distance falls to about 0.18 eV.", "The gap of these bands, 1.67 eV, is well under HSE06's with spin–orbit coupling, 3.74, but HSE06 can overstate the gaps of such compounds, so either may be the nearer.", "The remaining notes are on the crystal's structure and ground state.", "The crystal's relaxation moved far from the starting structure.", "Another structure of this formula, one built by analogy with a form of BaAu₂F₈, in space group I-4, lies 14 meV per atom below the crystal."], "on_the_method": {"known_error": "We have no test on bands as narrow as its electrons' and holes', whose masses depend strongly on the functional, and whose real carriers often hop as small polarons."}}, "run_times": {"this_property": ["r²SCAN single point with band energies, 2 runs (11 atoms, 60 k-points): 6 s (bands at 1 k-point) and 17 s (bands at 95 k-points) on 4 vCPUs (AMD EPYC).", "r²SCAN single point with band energies, 3 runs (11 atoms, 60 k-points): from 14 s to 26 s (both of those: bands at 320 k-points) on 16 vCPUs, summing to 64 s.", "BoltzTraP2, band interpolation and Boltzmann transport (11 atoms, 7 bands, 359 irreducible k-points): 5 s on 4 vCPUs (AMD EPYC).", "Together these used 19 vCPU-minutes."]}}